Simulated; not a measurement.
{"formula": "TiSnO4", "space_group": "I4_1md", "property": "point defect", "of": {"defect": "Nb on Ti's site"}, "method": {"name": "r²SCAN supercell at one k-point, searched from several starting structures in PBEsol, relaxed in VASP, given its energies by single points in our DFT code, corrected for its size, and set against HSE06's band edges", "program": "VASP 6.6.1 for the supercells' structures, with our DFT code for their energies, our DFT code for the band edges and the permittivity, and pydefect 0.10.1 for the correction", "known_error": "Twenty donors' levels were 0.15 eV from measured ones on average, but the seven deeper than 0.1 eV were 0.4 off and the worst 1.4; formation energies were 0.5 eV off for Schottky and Frenkel pairs, nearly all in halides, and a like calculation of neutral oxygen vacancies was 0.8 eV off. All those tests but the oxygen vacancies' had VASP's energies for the supercells, and not our DFT code's. The cells weren't relaxed again in our DFT code, which would usually change the energies only slightly. A capture's relaxation and emission peak are more sensitive to that."}, "notes": ["Charges from +1 to −1 were calculated, in a supercell of 96 atoms whose images lie 11.2 Å apart. There, at one mean-value k-point, away from Γ, VASP relaxed ten defect structures with PBEsol, and then, with r²SCAN, the best at each charge that the defect held. A relaxation stops, often at its first step in the second functional, once it is predicted to gain under 4 meV more in the first or 8 meV in the second, and that gain is counted. One that runs out of steps may have up to 50 meV left. The size correction (after Kumagai and Oba) uses a static permittivity of 26 to 137 by axis.", "Only the nearest neighbours are listed, so longer bonds may be left out. In such a compound of Ti, HSE06's gap may be too wide as well as too narrow, and the levels' depths err with it. The edges' error also passes into the formation energies of charged states, and of those with a shallow or localised carrier.", "The remaining notes are on the crystal's structure and ground state.", "The gap in r²SCAN is typically 20 to 30% too narrow, by our tests."], "caution": "Some of these results are doubtful; see the notes after them.", "values": {"host_band_gap_eV": 3.44, "stable_charges": [1, 0], "further_charges_may_be_stable": true, "transition_levels": [{"charges": "+1/0", "above_valence_band_eV": 3.23, "below_conduction_band_eV": 0.2, "kind": "electron localised at the defect"}], "formation_energy_with_fermi_level_at_valence_band_top_eV": {"+1": -2.77, "0": 0.46}, "formation_energy_with_fermi_level_in_mid_gap_eV": -1.06, "growth_for_these_energies": {"favours_the_defect": "most", "chemical_potentials_from_elements_at_0_K_eV": {"Nb": -3.23, "Ti": -4.37}, "in_equilibrium_with": ["the phases into which the crystal would decompose, in its place", "solid SnO₂ from the Materials Project", "solid TiO₂ from the Materials Project", "solid SnNb₂O₆ from the Materials Project"]}, "unpaired_electrons": {"+1": 0, "0": 1}, "capture_of_a_carrier": {"charge_before": 0, "captures": "hole", "zero_phonon_line_eV": 3.24, "relaxation_energy_eV": 0.73, "mean_phonon_energy_meV": 81, "huang_rhys_factor": 9.0, "classical_barrier_to_nonradiative_capture_eV": 2.16, "emission_peak_if_radiative_eV": 2.51, "emission_width_at_300_K_eV": 0.6}}, "structure": {"cell": {"a": 6.618, "c": 6.177}, "sites": [["Ti", "4a", 0, 0, 0], ["Sn", "4a", 0, 0, 0.4978], ["O", "8b", 0, 0.1932, 0.7589], ["O", "8b", 0, 0.1965, 0.2363]], "relaxed_in": "r²SCAN", "starting_structure": "a calculated one from the Alexandria database"}, "ground_state": {"method": "r²SCAN", "program": "our DFT code", "energy_above_hull_meV_per_atom": 49, "magnetic_order": "none"}, "notes_on_the_results": {"notes": ["Aligned by the mean electrostatic potential, HSE06's valence-band top lies 0.75 eV below r²SCAN's, and its conduction-band bottom 0.50 eV above r²SCAN's, whose gap is 2.18 eV with the supercell's settings. These values leave out spin–orbit coupling, which hardly changes the ground state's gap. Unless it is said below, a deep level stays put while those edges move, so its depth changes by that edge's shift.", "The formation energies and levels are from single points in our DFT code with r²SCAN, at the same k-point, on the structures that VASP relaxed: the perfect cell's and the defect's at charges of +1 and 0, and also as the trapped electron distorts it. The elements' energies are our DFT code's too, as the chemical potentials are. The structures, the spins, the orbitals that decide which states count and the relaxation that follows a capture are VASP's. So are r²SCAN's own gap and band edges above, and the energy by which the perfect crystal traps a carrier, which therefore compares only roughly with the energies here.", "At the level (+1/0) the electron is localised on a single Nb (one with 6 O neighbours). Its energy is taken from the orbital that it fills, in the distorted cell with that orbital empty, since r²SCAN would spread it out, and moves with the conduction-band bottom from r²SCAN to HSE06. It isn't known whether the defect can turn negative, since no starting structure put a second electron into the first one's distortion.", "At a charge of +1, it has 6 O at 1.97 to 2.02 Å, where Ti had 6 O at 1.95 to 2.01 Å. At a charge of 0 the defect has the localised electron. 76% of its orbital is on one Nb. The Nb's 6 bonds to O, of 1.97 to 2.02 Å, lengthen by between 0.01 and 0.10 Å.", "These energies put the crystal 49 meV per atom above its competing phases of other formulas, so it is taken as level with them, which narrows the chemical potentials' range or fixes them.", "At a charge of 0 the defect can capture a hole from the valence-band top, which frees 3.24 eV. The atoms then move, by 1.1 amu^½ Å in mass-weighted distance, and give 0.73 eV to phonons, so the emission peaks at 2.51 eV. Of that relaxation, 0.33 eV is the correction for the cell's size, mostly for the ions' polarisation beyond it. The motion and its forces are only those within the cell. By the forces that set off that motion, the phonons' mean energy is 81 meV, and so the Huang–Rhys factor is 9.0. That makes the band 0.57 eV wide at half its height in the cold, and 0.60 eV at 300 K. The two states' parabolas cross 2.2 eV up, which is the classical barrier to capture without light. Any error in HSE06's gap passes into these energies. Stiff modes rule the phonons' mean energy, so the Huang–Rhys factor is a lower bound. This isn't the light of a transition within Nb's own d or f shells, which wasn't calculated. The hole is taken from its band's edge, though by this method it first traps itself in this crystal, by 0.21 eV, which would lower the zero-phonon line by as much. In our tests in GaN, this method's emission peaks were 0.15 to 0.9 eV too low.", "Where Nb has a partly filled d or f shell, its levels are less sure, since r²SCAN misplaces such a shell. At a charge of −1 the extra electrons spread widely from each of the search's usual starting structures that settled in PBEsol, whose conduction band lies too low. So four distorted starting structures were relaxed again at a k-point where that band lies 0.08 eV higher. None gave a settled structure with those electrons localised in the gap. A DX centre isn't ruled out.", "O₂ is taken as no richer than at 1000 K and 1 bar, and all else is at 0 K. With the Fermi level less than 2.77 eV above the valence-band top its energy is below zero, so it would form until it had pushed the Fermi level back.", "The remaining notes are on the crystal's structure and ground state.", "Another structure of this formula, one from the Materials Project in space group Cmmm, lies 24 meV per atom below the crystal."]}, "run_times": {"this_property": ["Our DFT code, r²SCAN single point, 5 runs: from 8 s (12 atoms, 4×4×4 k-mesh) to 3.3 min (96 atoms, 1 k-point, spin-polarised) on 4 vCPUs, summing to 6.4 min.", "Our DFT code, HSE06 single point (12 atoms, 4×4×4 k-mesh): 14 s on 16 vCPUs (AMD EPYC).", "Our DFT code, r²SCAN single point with band energies, 2 runs (12 atoms, 5×5×5 k-mesh): 9 s (bands at 4 k-points) and 31 s (bands at 18 k-points) on 4 vCPUs.", "Our DFT code, r²SCAN DFPT Γ-point phonons, permittivity and Born charges with their ground state (12 atoms, 5×5×5 k-mesh, further k-points of its own for the field's response): 26 s on 16 vCPUs (AMD EPYC).", "Our DFT code, r²SCAN DFPT Γ-point phonons with their ground state (12 atoms, 8×8×8 k-mesh): 53 s on 16 vCPUs (AMD EPYC).", "pydefect, finite-size charge corrections, 17 runs: 2 to 4 s each on 4 vCPUs, summing to 41 s.", "Its runs, timed or not, include those on the perfect crystal, and any on an element, but not those behind its hull of competing phases."]}}